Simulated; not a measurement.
{"formula": "Zn3(AsO4)2", "space_group": "C2/c", "property": "refractive index and optical absorption", "method": {"name": "r²SCAN by independent particles, moved to HSE06's gap, without excitons, local fields, phonons or spin–orbit coupling", "program": "dft", "known_error": "In our tests on 54 crystals with direct gaps over 1.2 eV, it missed the refractive index measured below the gap by 3% on average, while Abbe numbers were about a quarter too high, and absorption near the edge was often only half the measured."}, "notes": ["The remaining notes are on the crystal's structure and ground state.", "The gap in r²SCAN is typically 20 to 30% too narrow, by our tests."], "structure": {"cell": {"a": 8.408, "b": 5.918, "c": 14.674, "beta": 107.53}, "sites": [["Zn", "4e", 0, 0.2506, 0.25], ["Zn", "8f", 0.2552, 0.0646, 0.932], ["As", "8f", 0.1515, 0.0796, 0.6298], ["O", "8f", 0.0267, 0.0333, 0.3567], ["O", "8f", 0.1003, 0.319, 0.567], ["O", "8f", 0.2089, 0.3934, 0.2615], ["O", "8f", 0.2262, 0.1073, 0.0642]], "relaxed_in": "r²SCAN", "starting_structure": "a guess, made by putting other elements into another crystal's structure, and relaxing or resizing it with learned potentials"}, "values": {"refractive_index_at_long_wavelengths": 1.73, "electronic_permittivity": 2.99, "refractive_index_at_589_nm": 1.75, "refractive_index_at_589_nm_by_polarisation": {"at 27° from c": 1.74, "along b": 1.76, "at 45° from a": 1.76}, "birefringence_at_long_wavelengths": 0.015, "birefringence_at_589_nm": 0.016, "abbe_number": 43, "onset_of_direct_absorption_at_1_per_μm_eV": 4.73, "onset_above_band_gap_eV": 0.23, "onset_of_direct_absorption_at_10_per_μm_eV": 5.54, "direct_absorption_at_589_nm_per_μm": 0, "efficiency_of_an_ideal_solar_cell_0.5_μm_thick_by_direct_absorption_percent": 0.0}, "ground_state": {"method": "r²SCAN", "program": "dft", "energy_above_hull_meV_per_atom": 0, "magnetic_order": "none"}, "notes_on_the_results": {"notes": ["Every transition is moved up by 1.36 eV, which makes the least direct gap 4.51 eV, as in HSE06. That is also its band gap.", "The transition across r²SCAN's least direct gap, at Γ, is forbidden or nearly so: its Kane energy 2|p|²/m is under 0.01 eV. The first transition at that point whose mean Kane energy is 1 eV or more lies 0.36 eV higher.", "Some polarisation reaches 1 per μm at 4.61 eV, and at 5.03 eV all of them do, a spread of 0.42 eV. The first polarisation lies along b and the last along c, 90° apart.", "The onsets share the error of HSE06's gap. In our tests on crystals other than halides to which it gave 4 to 6 eV, HSE06 missed 14 measured band gaps by 0.4 eV on average, nearly always too narrow, and 28 edges of absorption by as much, either way."]}, "run_times": {"this_property": ["HSE06 single point with band energies (26 atoms, 15 k-points, bands at 5 k-points): 24 s on 16 vCPUs (AMD EPYC).", "r²SCAN single point with independent-particle optics (26 atoms, 64 k-points, 190 bands, k·p interpolation between the k-points): 33 s on 16 vCPUs (AMD EPYC).", "r²SCAN single point with independent-particle optics (26 atoms, 64 k-points, 1 k-point for the optics, 41 empty bands): 13 s on 16 vCPUs (AMD EPYC).", "Together these used 19 vCPU-minutes."]}}